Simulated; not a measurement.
{"formula": "SnP", "space_group": "Fm-3m", "property": "surface energy and work function", "of": {"face": "(1 1 0)", "termination": "SnP, with SnP at 1.96 Å beneath it as cut"}, "method": {"name": "r²SCAN on a slab", "program": "dft", "known_error": "In our r²SCAN tests, work functions were 0.2 eV too low on average and up to 0.7 (37 faces of 16 crystals), and five elements' mean surface energies within 21% of measurement; compounds' are untested."}, "notes": ["The surface stress is rough: in our test on one face of a metal, it went from 0.8 to 1.9 N/m with the mesh and the thickness.", "The cut breaks 18.4 Sn–P (2.78 Å) bonds per nm², for the two new faces together.", "The slab is bare and stoichiometric. A learned potential (PET-OMat) chose its cut and starting positions, from which r²SCAN relaxed it. A reconstruction may have been missed, and no other thickness was tried.", "The values leave out spin–orbit coupling.", "The remaining notes are on the crystal's structure and ground state.", "A real form can lie above another if it is made at high pressure or temperature. DFT can also misrank two forms, as r²SCAN puts rutile above anatase, and hcp Co above bcc."], "caution": "The crystal's structure or ground state is in some doubt; see the notes after the results.", "values": {"surface_energy_J_per_m2": 0.61, "work_function_eV": 4.67, "tensile_surface_stress_averaged_over_directions_N_per_m": 0.8, "outer_atoms_move_out_from_slab_middle_A": {"Sn": -0.13, "P": 0.06}}, "structure": {"cell": {"a": 5.552}, "sites": [["Sn", "4a", 0, 0, 0], ["P", "4b", 0.5, 0.5, 0.5]], "relaxed_in": "r²SCAN", "starting_structure": "a calculated one from the Materials Project", "slab": {"atoms": 16, "thickness_A": 15.7, "surface_cell": {"a": 3.93, "b": 5.55, "gamma": 90.0}}}, "ground_state": {"method": "r²SCAN", "program": "dft", "energy_above_hull_meV_per_atom": 56, "magnetic_order": "none"}, "notes_on_the_results": {"notes": ["Another cut of this face gives 0.61 J/m².", "The remaining notes are on the crystal's structure and ground state.", "The crystal lies 56 meV per atom above another structure of this formula, one from our own calculations in space group P-3."]}, "run_times": {"this_property": ["The learned potential PET-OMat, first guess at the structure, which DFT may not use (2 atoms): 10 s on 4 vCPUs (Intel Xeon).", "The learned potential PET-OMat, screening and relaxations of candidate slabs, 3 runs (at most 112 atoms): from 13 s (1 face) to 61 s (7 faces) on 16 vCPUs (AMD EPYC), summing to 93 s.", "r²SCAN relaxation in a fixed cell, 4 runs (cell with vacuum): from 11 s (10 atoms, 100 k-points, 6 steps) to 20 s (32 atoms, 35 k-points, 5 steps) on 16 vCPUs, summing to 59 s.", "r²SCAN single point, 6 runs: from 26 s (10 atoms, 196 k-points, cell with vacuum) to 69 s (2 atoms, 4,760 k-points) on 4 vCPUs (Intel Xeon), summing to 4.3 min.", "r²SCAN single point, 2 runs (cell with vacuum): 20 s (16 atoms, 140 k-points) and 80 s (32 atoms, 70 k-points) on 16 vCPUs (Intel Xeon).", "Together these used 85 vCPU-minutes.", "These runs were for 4 cuts of its faces together."]}}